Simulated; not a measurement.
{"formula": "MgB4O7", "space_group": "Cmcm", "property": "surface energy and band edges", "of": {"face": "(1 1 0)", "termination": "BO, with 3 O at 0.62 Å beneath it as cut"}, "method": {"name": "r²SCAN on a slab, with HSE06 for the band edges that are marked so", "program": "dft", "known_error": "In our tests on ten faces, ionisation energies were on average 0.4 eV off in HSE06 and 0.8 in r²SCAN, and up to 1.1 and 1.7 too low (MgO), and seven faces' affinities 0.3 and 0.4 eV off on average, and up to 0.9 and 1.2; the surface energy is untested."}, "notes": ["The band edges are the crystal's own, and leave out the face's states in the gap.", "The cut breaks 6.2 B–O (1.57 Å) and 6.2 Mg–O (2.03 Å) bonds per nm², for the two new faces together.", "The slab is bare and stoichiometric. A learned potential (PET-OMat) chose its cut and starting positions, from which r²SCAN relaxed it, with its middle held. A reconstruction may have been missed.", "The remaining notes are on the crystal's structure and ground state.", "The gap in r²SCAN is typically 20 to 30% too narrow, by our tests."], "caution": "Some of these results are doubtful; see the notes after them.", "structure": {"cell": {"a": 10.817, "b": 6.512, "c": 5.138}, "sites": [["Mg", "4c", 0, 0.2305, 0.25], ["B", "8e", 0.2968, 0, 0], ["B", "8g", 0.1174, 0.8045, 0.25], ["O", "4c", 0, 0.9181, 0.25], ["O", "8g", 0.219, 0.9761, 0.25], ["O", "16h", 0.1282, 0.3181, 0.5202]], "relaxed_in": "r²SCAN", "starting_structure": "a calculated one from the Alexandria database", "slab": {"atoms": 72, "thickness_A": 16.7, "surface_cell": {"a": 5.14, "b": 6.31, "gamma": 90.0}}}, "values": {"surface_energy_J_per_m2": 0.65, "ionisation_energy_eV": 6.98, "electron_affinity_eV": -0.69, "ionisation_energy_hse06_eV": 7.87, "electron_affinity_hse06_eV": -1.06, "gap_at_face_eV": 5.98, "empty_surface_states_below_conduction_bottom_eV": 1.69, "tensile_surface_stress_averaged_over_directions_N_per_m": 1.5, "outer_atoms_move_out_from_slab_middle_A": {"O": -0.03, "B": -0.34}}, "ground_state": {"method": "r²SCAN", "program": "dft", "energy_above_hull_meV_per_atom": 21, "magnetic_order": "none"}, "notes_on_the_results": {"notes": ["The lowest of the face's empty states lies only 1.00 eV under the vacuum level, and so may reach well outside the face.", "The gap is wider than any in our tests, so the band edges may be off by more than in those.", "The remaining notes are on the crystal's structure and ground state.", "The crystal lies 21 meV per atom above another structure of this formula, one from the Materials Project in space group Pbca."]}, "run_times": {"this_property": ["The learned potential PET-OMat, first guess at the structure, which DFT may not use (24 atoms): 13 s on 4 vCPUs (AMD EPYC).", "The learned potential PET-OMat, screening and relaxations of candidate slabs, 4 runs: from 3.3 min (at most 128 atoms, 1 face) to 13 min (at most 128 atoms, 13 faces) on 16 vCPUs (AMD EPYC), summing to 27 min.", "r²SCAN relaxation in a fixed cell, 8 runs (cell with vacuum): from 10 s (48 atoms, 12 k-points, 7 steps) to 1.7 min (192 atoms, 4 k-points, 8 steps) on 16 vCPUs, summing to 4.8 min.", "r²SCAN single point, 9 runs (cell with vacuum): from 8 s (48 atoms, 16 k-points) to 60 s (120 atoms, 8 k-points) on 16 vCPUs, summing to 4.8 min.", "r²SCAN single point, 6 runs: from 13 s (24 atoms, 80 k-points) to 38 s (48 atoms, 16 k-points, cell with vacuum) on 4 vCPUs (Intel Xeon), summing to 2.1 min.", "r²SCAN single point with band energies, 4 runs (cell with vacuum): from 44 s (72 atoms, 16 k-points, bands at 22 k-points) to 2.3 min (192 atoms, 8 k-points, bands at 18 k-points) on 16 vCPUs, summing to 5.4 min.", "r²SCAN single point with band energies, 2 runs (24 atoms, bands at 1 k-point): 7 s (36 k-points) and 8 s (48 k-points) on 4 vCPUs (Intel Xeon).", "HSE06 single point with band energies (24 atoms, 36 k-points, bands at 2 k-points): 13 s on 16 vCPUs (Intel Xeon).", "HSE06 single point, 4 runs (cell with vacuum): from 24 s (48 atoms, 6 k-points) to 3.8 min (120 atoms, 3 k-points) on 16 vCPUs (Intel Xeon), summing to 7.9 min.", "Together these used 13 vCPU-hours.", "These runs were for 4 cuts of its faces together."]}}